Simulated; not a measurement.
{"formula": "SrS2O7", "space_group": "P-1", "property": "refractive index and optical absorption", "method": {"name": "r²SCAN by independent particles, moved to HSE06's gap, without excitons, local fields, phonons or spin–orbit coupling", "program": "dft", "known_error": "In our tests on 54 crystals with direct gaps over 1.2 eV, it missed the refractive index measured below the gap by 3% on average, while Abbe numbers were about a quarter too high, and absorption near the edge was often only half the measured."}, "notes": ["The onsets share the error of HSE06's gap. In our tests on 19 crystals other than halides to which it gave over 6 eV, HSE06 missed the measured gap, mostly an edge of absorption, by 0.65 eV on average, and was usually too narrow.", "The remaining notes are on the crystal's structure and ground state.", "The gap in r²SCAN is typically 20 to 30% too narrow, by our tests."], "values": {"refractive_index_at_long_wavelengths": 1.46, "electronic_permittivity": 2.14, "refractive_index_at_589_nm": 1.47, "refractive_index_at_589_nm_by_polarisation": {"at 45° from b": 1.47, "at 35° from c": 1.47, "at 28° from a": 1.48}, "birefringence_at_long_wavelengths": 0.013, "birefringence_at_589_nm": 0.013, "abbe_number": 75, "onset_of_direct_absorption_at_1_per_μm_eV": 8.49, "onset_above_band_gap_eV": 1.06, "onset_of_direct_absorption_at_10_per_μm_eV": 9.1, "direct_absorption_at_589_nm_per_μm": 0, "efficiency_of_an_ideal_solar_cell_0.5_μm_thick_by_direct_absorption_percent": 0.0}, "structure": {"cell": {"a": 5.542, "b": 7.751, "c": 9.45, "alpha": 93.94, "beta": 97.18, "gamma": 109.27}, "sites": [["Sr", "1a", 0, 0, 0], ["Sr", "1h", 0.5, 0.5, 0.5], ["S", "2i", 0.0018, 0.6485, 0.2661], ["S", "2i", 0.3262, 0.7289, 0.8148], ["O", "2i", 0.0764, 0.7949, 0.1769], ["O", "2i", 0.1439, 0.3187, 0.6245], ["O", "2i", 0.122, 0.8065, 0.8165], ["O", "2i", 0.2072, 0.5814, 0.3176], ["O", "2i", 0.2034, 0.5169, 0.8519], ["O", "2i", 0.407, 0.7169, 0.6756], ["O", "2i", 0.4637, 0.1958, 0.0665]], "relaxed_in": "r²SCAN", "starting_structure": "a guess, made by putting other elements into another crystal's structure, and relaxing or resizing it with learned potentials"}, "ground_state": {"method": "r²SCAN", "program": "dft", "energy_above_hull_meV_per_atom": 16, "magnetic_order": "none"}, "notes_on_the_results": {"notes": ["Every transition is moved up by 1.07 eV, which makes the least direct gap 7.45 eV, as in HSE06. The band gap in HSE06 is 7.42 eV, and without phonons nothing is absorbed between the two.", "The transition across r²SCAN's least direct gap, at Γ, is forbidden or nearly so: its Kane energy 2|p|²/m is under 0.01 eV. The first transition at that point whose mean Kane energy is 1 eV or more lies 1.78 eV higher.", "Direct absorption that is under 1 per μm, but can still matter in a thick piece, begins at the least direct gap of 7.45 eV.", "Some polarisation reaches 1 per μm at 8.41 eV, and at 8.57 eV all of them do, a spread of 0.16 eV. The first polarisation lies at 34° from a and the last at 45° from b, 87° apart.", "Up to 14 eV, the mean ε₂, smoothed, has peaks of 3.0 at 10.5 eV and 2.6 at 11.4 eV."]}, "run_times": {"this_property": ["HSE06 single point with band energies (20 atoms, 18 k-points, bands at 7 k-points): 22 s on 16 vCPUs (AMD EPYC).", "r²SCAN single point with independent-particle optics, 2 runs (20 atoms, 60 k-points): 17 s (1 k-point for the optics, 59 empty bands) and 3.2 min (90 empty bands) on 16 vCPUs (AMD EPYC).", "Together these used 61 vCPU-minutes."]}}